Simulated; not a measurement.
{"formula": "Ba2Mo3O10", "space_group": "C2/m", "property": "lattice thermal conductivity", "of": {"temperature_K": 300}, "method": {"name": "the phonons' Boltzmann equation with three-phonon, four-phonon and isotope scattering but none by spins, and wave-like tunnelling between branches, on forces from r²SCAN+U", "program": "The DFT code, phono3py 4.13 and FourPhonon 1.3, with our own scripts for the force constants", "known_error": "In our test of r²SCAN near 300 K on 7 crystals with such strongly damped phonons, it was typically a factor of 1.4 from the measured value, and mostly too low. None of those was a metal or a magnet, or held hydrogen."}, "notes": ["The crystal is taken as perfectly ordered, and any mixing of its elements on one kind of site, as in a solid solution, would usually lower the conductivity, and greatly if their masses differ widely.", "The conductivity is a mean over directions, for the perfect lattice as it is at 0 K, whether or not that survives to this temperature.", "The force constants were fitted to the forces in 70 randomly displaced supercells, with Born charges found by perturbation theory with PBEsol+U, on the crystal as relaxed in that, with a U of 4.38 eV on Mo.", "The strongest bonds set the cubic forces' share, which says little of a loosely held atom.", "The carriers' medians are weighted by the heat that each mode carries, and that of the free path needn't be the product of the other two. These medians follow whichever modes still carry the heat, so more scattering can raise them.", "Branches are counted from the lowest at each wavevector.", "The phonons' mesh has 210 wavevectors, and a listed mode's share of the heat is that of all its equivalent wavevectors together. The modes nearest Γ also stand for the longer waves that the mesh misses, so their shares, and those of the lowest frequencies, depend on the mesh. The four-phonon rates are sampled at random, so the lifetime and share of a mode that is scattered mostly that way can be far off.", "Tunnelling between branches is in the conductivity, and is left out of the shares of the heat and of the medians.", "An element's sites are numbered in the order in which the structure lists them.", "The heat capacity and the diffusivity too are the vibrations' alone.", "Wavevectors q are in the reciprocal axes of the conventional cell.", "The remaining notes are on the crystal's structure and ground state.", "The gap in r²SCAN+U may be too narrow, but a U on Mo or W can also open a gap in a crystal that is really a metal.", "r²SCAN+U can choose the wrong magnetic order, or give one to a crystal that really has none.", "A U can give moments to a compound with one d electron that really has none, as it does the metal SrVO₃, and VO₂, whose ions really pair."], "caution": "Some of these results are doubtful; see the notes after them.", "structure": {"cell": {"a": 18.464, "b": 6.118, "c": 7.851, "beta": 113.03}, "sites": [["Ba", "4i", 0.1088, 0, 0.7203], ["Ba", "4i", 0.2106, 0, 0.3123], ["Mo", "4g", 0, 0.2384, 0], ["Mo", "4i", 0.3161, 0, 0.9856], ["Mo", "4i", 0.4215, 0, 0.5423], ["O", "4e", 0.25, 0.25, 0], ["O", "4h", 0, 0.2992, 0.5], ["O", "4i", 0.024, 0, 0.1807], ["O", "4i", 0.2735, 0, 0.7375], ["O", "4i", 0.3681, 0, 0.2473], ["O", "4i", 0.473, 0, 0.8014], ["O", "8j", 0.1027, 0.2672, 0.0194], ["O", "8j", 0.1427, 0.2744, 0.4819]], "relaxed_in": "r²SCAN+U (U = 2.7 eV on Mo)", "starting_structure": "a calculated one from the Alexandria database"}, "values": {"conductivity_W_per_m_K": 1.4, "conductivity_by_axis_W_per_m_K": {"a": 1.6, "b": 1.4, "c": 1.3}, "isotopically_pure_conductivity_W_per_m_K": 1.5, "conductivity_in_100_nm_grains_W_per_m_K": 1.3, "conductivity_by_axis_within_one_100_nm_grain_W_per_m_K": {"a": 1.5, "b": 1.3, "c": 1.2}, "frequency_below_which_heat_is_carried_in_100_nm_grains_cm-1": {"50%": 61, "90%": 314}, "percent_of_heat_by_the_lowest_three_branches_in_100_nm_grains": 48, "lattice_thermal_diffusivity_mm2_per_s": 0.61, "isochoric_heat_capacity_MJ_per_m3_K": 2.36, "heat_carriers": {"median_free_path_nm": 8.8, "median_speed_km_per_s": 2.2, "median_lifetime_ps": 3.2, "percent_of_heat_capacity_that_carries_half_the_heat": 0.59}, "frequency_below_which_heat_is_carried_cm-1": {"50%": 47, "90%": 296}, "percent_of_heat_by_frequency_cm-1": {"0 to 50": 51, "50 to 100": 20, "100 to 150": 7, "150 to 200": 4, "200 to 250": 5, "250 to 300": 3, "300 to 350": 2, "350 to 400": 2, "400 to 450": 2, "over 450": 4}, "percent_of_heat_by_branch": {"1": 18, "2": 23, "3": 14, "4": 5, "5": 2, "6": 2, "7 to 90": 37}, "modes_that_carry_the_most_heat": [{"branch": 3, "at": "q = (1/3, 0, 0)", "equivalent_wavevectors": 2, "frequency_cm-1": 39, "speed_km_per_s": 5.6, "lifetime_ps": 12, "percent_of_heat": 5.7}, {"branch": 3, "at": "q = (1/3, 0, −1/5)", "equivalent_wavevectors": 2, "frequency_cm-1": 45, "speed_km_per_s": 4.7, "lifetime_ps": 7.2, "percent_of_heat": 3.6}, {"branch": 1, "at": "q = (0, 1/7, 0)", "equivalent_wavevectors": 2, "frequency_cm-1": 25, "speed_km_per_s": 3.1, "lifetime_ps": 17, "percent_of_heat": 3.3}, {"branch": 2, "at": "q = (1/3, 0, 0)", "equivalent_wavevectors": 2, "frequency_cm-1": 22, "speed_km_per_s": 3.0, "lifetime_ps": 21, "percent_of_heat": 3.1}, {"branch": 1, "at": "q = (1/3, 1/7, 0)", "equivalent_wavevectors": 4, "frequency_cm-1": 30, "speed_km_per_s": 2.7, "lifetime_ps": 13, "percent_of_heat": 3.1}, {"branch": 2, "at": "q = (0, 1/7, 0)", "equivalent_wavevectors": 2, "frequency_cm-1": 26, "speed_km_per_s": 3.0, "lifetime_ps": 16, "percent_of_heat": 3.0}, {"branch": 2, "at": "q = (1/3, 1/7, 0)", "equivalent_wavevectors": 4, "frequency_cm-1": 31, "speed_km_per_s": 2.7, "lifetime_ps": 11, "percent_of_heat": 2.8}, {"branch": 2, "at": "q = (0, 0, 1/5)", "equivalent_wavevectors": 2, "frequency_cm-1": 29, "speed_km_per_s": 2.9, "lifetime_ps": 14, "percent_of_heat": 2.5}], "heat_capacity_weighted_anharmonic_linewidth_percent_of_frequency": 4.5, "cubic_forces_at_classical_thermal_displacements_percent_of_harmonic": 16, "four_phonon_percent_of_heat_carrying_phonons_scattering": 21, "tunnelling_percent_of_conductivity": 40}, "ground_state": {"method": "r²SCAN+U", "program": "dft", "energy_above_hull_meV_per_atom": 90, "magnetic_order": "antiferromagnetic"}, "notes_on_the_results": {"notes": ["The forces are those of the antiferromagnetic state that was calculated, at 0 K. Its spins or orbitals then have less symmetry than the crystal, so the fit averages the force constants over their domains, and misses the harmonic forces by 0.7%. Heat that the spins carry is left out, and so is their scattering of phonons. That scattering would lower the lattice's part, above all where the spins are disordered. In our test at 300 K, MnF₂, MnO and MnTe, and NiO and Fe₂O₃ with a U, came out at 0.7 to 1.4 times their measured conductivities, but Cr₂O₃ at 3.4 times.", "The conductivity would be 22% higher without four-phonon scattering, and unchanged in the relaxation-time approximation.", "Our own correction for the longest sound waves, which phono3py's mesh samples poorly, gives 10% of the conductivity.", "The grains' walls are taken to scatter every phonon. The conductivity in grains includes 0.58 W/(m K) of tunnelling, which was calculated again with the walls' scattering added to the modes' widths. The values by axis within one grain include tunnelling.", "Tunnelling isn't calculated again for the mean values without four-phonon scattering and with one isotope of each element, but is held at 0.58 W/(m K).", "By the fitted force constants, the lowest optical mode at Γ is 51 cm⁻¹, moving the atoms mostly along b, with 60% of its kinetic energy on Ba (39% on Ba2 and 21% on Ba1) and 31% on Mo (30% on Mo3); and the lowest mode of the waves that double the cell, at the zone-boundary point q = (1, 0, 0), is 32 cm⁻¹, with 50% of its kinetic energy on O (16% on O4 and 14% on O1), 39% on Ba (38% on Ba2) and 12% on Mo. Under 40 cm⁻¹ the fit can be off by tens of cm⁻¹, and can hide a weak instability. A mode can be low because its atoms are heavy, so these shares needn't show which atom is held most loosely. But a separate calculation by frozen waves gave 7 cm⁻¹ for the lowest mode of the waves that double the cell. So at least one of the two calculations is off there, and the conductivity may be too.", "At 300 K its phonons are strongly damped. Heat then also shifts their frequencies, which is left out, and can change the value by a third or more.", "In its harmonic spectrum, by frozen waves, a mode at Γ or on the zone's boundary is too soft, beside the calculation's noise, to be sure of its frequency or that it's real.", "The remaining notes are on the crystal's structure and ground state.", "A U works against bonds between atoms of Mo or W, and favours moments in their place. In this crystal, atoms of Mo or W have moments, and their polyhedra share edges or faces. Not all such neighbours really bond. But if these do, their moments, their couplings and the gap may be false, and a form with shorter bonds may be more stable. An oxide may also seem much more stable than it is: of 36 with such moments, the U lowered the energy above the hull in 28, and by over 100 meV per atom in 11."]}, "run_times": {"this_property": ["Drawing of randomly displaced supercells: 4 s on 4 vCPUs (Intel Xeon).", "r²SCAN+U single point, 74 runs (spin-polarised): from 49 s (120 atoms, 4 k-points) to 17 min (150 atoms, 6 k-points) on 16 vCPUs (Intel Xeon), summing to 3.1 h.", "PBEsol+U single point, 3 runs (30 atoms, spin-polarised): from 15 s (36 k-points) to 2.5 min (96 k-points) on 16 vCPUs, summing to 3.2 min.", "PBEsol+U search for the lowest filling of the orbitals (30 atoms, 8 k-points, spin-polarised, light settings): 3.0 min on 4 vCPUs (Intel Xeon).", "PBEsol+U relaxation (30 atoms, 36 k-points, spin-polarised, 9 steps): 63 s on 16 vCPUs (Intel Xeon).", "PBEsol+U single point with band energies, 3 runs (30 atoms, 96 k-points, spin-polarised): from 61 s (bands at 15 k-points) to 1.8 min (bands at 146 k-points) on 16 vCPUs, summing to 3.8 min.", "PBEsol+U DFPT permittivity and Born charges with their ground state (30 atoms, 80 k-points, further k-points of its own for the field's response, spin-polarised): 7.0 min on 16 vCPUs (Intel Xeon).", "phono3py and FourPhonon, phonon Boltzmann transport with three-phonon scattering and randomly sampled four-phonon processes, after a fit of force constants to given forces (30 atoms, 210 three-phonon q-points): 9.7 min on 16 vCPUs (AMD EPYC).", "Together these used 56 vCPU-hours."]}}